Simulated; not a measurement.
{"material": "Pm-3m TmTl(110) on I4₁/amd YSi₂(001)", "family": "joints between two conductors", "design": {"substrate": "YSi2", "film": "TmTl", "fit": 1}, "method": "One abrupt interface between two stoichiometric slabs in vacuum, at 0 K, with the film strained to the substrate. Indices are on the axes of each space group's standard setting. Each crystal was relaxed beforehand in r²SCAN+rVV10 in VASP. The learned potential PET-MAD ranked its faces and endings, and with D3 chose the arrangement, and but for magnetic metals and some other magnets set the film's thinning and inner displacements and each slab's far face, which DFT holds as they are. r²SCAN+rVV10 in our DFT code (PAW, 480 eV, dipole correction) relaxed up to 6 Å on each side of the interface, and the same atoms of each slab alone, for up to three pairs of endings. The values are those of the pair with the highest work of separation less the cost of its two cuts, which is the potential's less what the bare slabs gain in DFT.", "check_against_measurements": {"summary": "The works were compared with published values for 30 pairs. The 6 pairs of solid elements, whose values rest on estimated surface energies, were 0.27 J/m² off (root mean square), but the 24 of a metal on a carbide, nitride or boride, mostly measured as liquid drops and then raised by 28% (the median by which the solid metals' calculated surface energies exceed their liquids' measured surface tensions), were 1.3 J/m² too high on average, and their differences hardly beat predicting none (1.15 against 1.26 J/m²). The work functions of 41 faces, nearly all of elements, were 0.31 eV off, and 0.11 eV too low on average. Works between other compounds, and the distance, are unchecked. About a fifth of the library was added after this comparison: most of its magnets, ordered alloys and semimetals, every crystal of over 24 atoms, and those with Pr, Nd or a noble gas.", "properties": {"work of separation": {"bar": "missed, with an error in a change of 1.18 J/m², against a bar of 0.45 and 1.44 for predicting no change", "least_change_taken_as_resolved": "1.45 J/m²"}, "contact potential": {"bar": "missed, with an error in a change of 0.41 eV, against a bar of 0.30 and 0.82 for predicting no change", "least_change_taken_as_resolved": "0.45 eV"}}}, "known_limit": "Where our DFT code holds a lanthanide's 4f shell in the core, it uses pslibrary's PAW files with an added f projector. That projector was set by agreement with VASP, so a repeat in VASP isn't wholly independent.", "warnings": ["The 4f electrons of Tm are held in the core, as for a trivalent atom, by pslibrary's PAW files with an added f projector that was set by agreement with VASP.", "Nothing tests whether the two crystals would react, or whether this interface could be grown. Other faces, endings or oxygen contents can give very different values."], "substrate": {"formula": "YSi2", "space_group": "I4_1/amd", "lattice_lengths_A": [3.953, 3.953, 14.593], "face": "(001)", "cells_in_the_ending": 1, "outer_planes_before_relaxing": "Si, Y at 1.2 Å, Si at 2.4 Å", "bare_work_function_eV": 4.52}, "film": {"formula": "TmTl", "space_group": "Pm-3m", "lattice_lengths_A": [3.707, 3.707, 3.707], "face": "(110)", "cells_in_the_ending": 1, "outer_planes_before_relaxing": "TmTl, TmTl at 2.6 Å", "note": "The lattice lengths are the unstrained crystal's, and the bare levels the strained film's.", "bare_work_function_eV": 3.97}, "fit": "5 cells of TmTl(110) on 6 of YSi₂(001), with [1-1-2] along [2-10], in 93.7 Å² and 122 atoms; the film is strained by +1.1% and −4.6% in the plane and +2.8% along its normal", "values": {"work_of_separation_J_per_m2": 1.86, "shortest_distance_across_A": 2.66, "contact_potential_eV": -0.55}, "standard_errors": {}, "definitions": {"work_of_separation_J_per_m2": "The energy to part the interface into two relaxed slabs, with the film still strained.", "shortest_distance_across_A": "The shortest distance between an atom of the substrate and one of the film.", "contact_potential_eV": "The film's work function less the substrate's, on the bare faces that join."}, "search": ["the learned potential PET-MAD, with D3's dispersion, relaxed 32 placings, and has a work of separation of 1.90 J/m² for this one", "YSi₂ ends, before relaxing and in one cell of its face, in Si, Y at 1.2 Å, Si at 2.4 Å", "TmTl ends, before relaxing and in one cell of its face, in TmTl, TmTl at 2.6 Å", "the potential has no spin, and was given Y in place of Tm"], "other_endings": [], "bonding": "shortest distance across 2.66 Å (Tl–Si, the film's atom first); contacts within 1.17 times their covalent radii and 0.7 Å of both atoms' shortest: Tl–Si 6.4 per nm² at 2.66–2.91 Å, Tm–Si 12.8 per nm² at 2.71–3.19 Å, Tm–Y 1.1 per nm² at 3.24 Å, Tl–Y 1.1 per nm² at 3.61 Å", "structure": {"cell_A": [[3.953, 7.905, 0.0], [-7.905, 7.905, 0.0], [0.0, 0.0, 40.32]], "symbols": "Si Y Si Si Y Si Si Y Si Si Y Si Si Y Si Si Y Si Si Y Si Si Y Si Si Y Si Si Y Si Si Y Si Si Y Si Si Y Si Si Y Si Si Y Si Si Y Si Si Y Si Si Y Si Si Y Si Si Y Si Si Y Si Si Y Si Si Y Si Si Y Si Tm Tl Tm Tl Tm Tl Tm Tl Tm Tl Tm Tl Tm Tl Tm Tl Tm Tl Tm Tl Tm Tl Tm Tl Tm Tl Tm Tl Tm Tl Tm Tl Tm Tl Tm Tl Tm Tl Tm Tl Tm Tl Tm Tl Tm Tl Tm Tl Tm Tl", "substrate_atoms": 72, "positions_from_the_learned_potential_A": [[-1.97, 3.95, 6.97], [-3.95, 5.93, 8.06], [-1.97, 3.95, 9.26], [-1.97, 5.93, 10.5], [-0.0, 11.86, 11.7], [-1.98, 5.93, 12.81], [-3.95, 5.93, 14.07], [-1.98, 3.95, 15.21], [-4.01, 5.99, 16.38], [-3.97, 3.97, 17.59], [-1.98, 5.93, 18.4], [-0.22, 7.75, 19.9], [-1.97, 7.9, 6.97], [-3.95, 9.88, 8.06], [-1.97, 7.9, 9.26], [-1.97, 9.88, 10.5], [-3.95, 7.9, 11.7], [-1.98, 9.88, 12.81], [-3.95, 9.88, 14.07], [-1.97, 7.91, 15.2], [-3.94, 9.93, 16.43], [-3.96, 7.96, 17.67], [-1.92, 10.0, 18.83], [-3.73, 4.1, 19.9], [-1.97, 11.85, 6.97], [-3.95, 13.83, 8.06], [-1.97, 11.85, 9.26], [-5.93, 5.93, 10.5], [-3.95, 11.86, 11.7], [-5.93, 5.93, 12.81], [-3.95, 13.83, 14.07], [-1.99, 11.86, 15.21], [-3.95, 13.83, 16.43], [-3.96, 11.89, 17.71], [-5.87, 5.99, 18.82], [-3.69, 7.96, 20.0], [-5.93, 7.9, 6.97], [0.0, 1.97, 8.06], [-5.93, 7.9, 9.26], [-5.93, 9.88, 10.5], [-3.95, 15.81, 11.7], [-5.93, 9.88, 12.81], [0.0, 1.98, 14.07], [-5.94, 7.92, 15.21], [-0.0, 1.93, 16.43], [-3.95, 15.78, 17.7], [-5.94, 9.89, 18.88], [-3.77, 11.96, 20.04], [-5.93, 11.85, 6.97], [0.0, 5.93, 8.06], [-5.93, 11.85, 9.26], [1.98, 5.93, 10.5], [-0.0, 3.95, 11.7], [1.98, 5.93, 12.81], [0.0, 5.93, 14.07], [-5.92, 11.84, 15.22], [0.06, 5.88, 16.37], [-0.01, 3.9, 17.66], [1.91, 5.88, 18.8], [3.77, 7.82, 20.03], [1.98, 7.9, 6.97], [0.0, 9.88, 8.06], [1.98, 7.9, 9.26], [-1.97, 1.97, 10.5], [-0.0, 7.9, 11.7], [-1.98, 1.98, 12.81], [0.0, 9.88, 14.07], [1.99, 7.91, 15.22], [-0.0, 9.88, 16.4], [-0.01, 7.88, 17.58], [1.91, 9.75, 18.8], [-0.32, 3.89, 19.99], [-1.84, 5.66, 33.18], [-4.6, 7.23, 33.35], [-3.03, 8.04, 30.42], [-3.42, 4.88, 30.43], [-1.83, 5.67, 27.67], [-4.6, 7.25, 27.67], [-3.1, 8.13, 24.92], [-3.51, 5.03, 24.78], [-1.93, 5.91, 21.68], [-4.99, 7.24, 22.22], [-4.21, 10.4, 33.18], [0.93, 4.07, 33.35], [-5.4, 12.78, 30.42], [-5.79, 9.62, 30.43], [-4.21, 10.41, 27.67], [0.93, 4.09, 27.67], [2.45, 5.03, 24.84], [-5.89, 9.79, 24.99], [-4.22, 10.2, 22.13], [1.22, 4.56, 22.04], [1.33, 7.24, 33.18], [-1.44, 8.81, 33.35], [0.14, 9.62, 30.42], [-0.26, 6.46, 30.43], [1.33, 7.25, 27.67], [-1.44, 8.83, 27.67], [0.05, 9.78, 25.0], [-0.31, 6.63, 24.77], [1.45, 7.67, 22.1], [-1.4, 9.0, 22.21], [-1.05, 11.98, 33.18], [-3.81, 13.56, 33.35], [-6.19, 6.46, 30.42], [-2.63, 11.2, 30.43], [-1.04, 11.99, 27.67], [-3.81, 13.57, 27.67], [-6.29, 6.61, 24.92], [-2.75, 11.33, 24.94], [-1.43, 12.05, 22.12], [-3.89, 13.88, 22.11], [-7.37, 8.82, 33.18], [-2.23, 2.49, 33.35], [-0.65, 3.3, 30.42], [2.91, 8.04, 30.43], [-7.37, 8.83, 27.67], [-2.23, 2.51, 27.67], [-0.74, 3.55, 24.9], [2.85, 8.27, 24.94], [0.32, 1.62, 22.13], [-2.51, 2.83, 22.22]], "relaxed_positions_A": [[-1.97, 3.95, 6.97], [-3.95, 5.93, 8.06], [-1.97, 3.95, 9.26], [-1.97, 5.93, 10.5], [0.0, 11.86, 11.7], [-1.98, 5.93, 12.81], [-3.95, 5.93, 14.07], [-1.99, 3.94, 15.22], [-4.01, 5.99, 16.39], [-3.97, 3.97, 17.61], [-1.98, 5.93, 18.39], [-0.22, 7.74, 19.92], [-1.97, 7.9, 6.97], [-3.95, 9.88, 8.06], [-1.97, 7.9, 9.26], [-1.97, 9.88, 10.5], [-3.95, 7.9, 11.7], [-1.98, 9.88, 12.81], [-3.95, 9.88, 14.07], [-1.97, 7.92, 15.22], [-3.95, 9.93, 16.47], [-3.97, 7.97, 17.71], [-1.91, 9.96, 18.8], [-3.71, 4.11, 19.93], [-1.97, 11.85, 6.97], [-3.95, 13.83, 8.06], [-1.97, 11.85, 9.26], [-5.93, 5.93, 10.5], [-3.95, 11.86, 11.7], [-5.93, 5.93, 12.81], [-3.95, 13.83, 14.07], [-2.0, 11.86, 15.23], [-3.95, 13.82, 16.49], [-3.96, 11.88, 17.77], [-5.87, 5.98, 18.8], [-3.67, 7.97, 20.05], [-5.93, 7.9, 6.97], [0.0, 1.97, 8.06], [-5.93, 7.9, 9.26], [-5.93, 9.88, 10.5], [-3.95, 15.81, 11.7], [-5.93, 9.88, 12.81], [0.0, 1.98, 14.07], [-5.95, 7.93, 15.26], [-0.0, 1.93, 16.47], [-3.94, 15.78, 17.75], [-5.93, 9.89, 18.91], [-3.74, 11.93, 20.09], [-5.93, 11.85, 6.97], [0.0, 5.93, 8.06], [-5.93, 11.85, 9.26], [1.98, 5.93, 10.5], [0.0, 3.95, 11.7], [1.98, 5.93, 12.81], [0.0, 5.93, 14.07], [-5.9, 11.84, 15.26], [0.06, 5.86, 16.39], [0.01, 3.89, 17.71], [1.92, 5.87, 18.77], [3.75, 7.83, 20.06], [1.98, 7.9, 6.97], [0.0, 9.88, 8.06], [1.98, 7.9, 9.26], [-1.97, 1.97, 10.5], [0.0, 7.9, 11.7], [-1.98, 1.98, 12.81], [0.0, 9.88, 14.07], [2.01, 7.9, 15.23], [-0.0, 9.88, 16.42], [0.01, 7.88, 17.6], [1.91, 9.78, 18.77], [-0.33, 3.88, 20.03], [-1.86, 5.68, 33.07], [-4.63, 7.26, 33.24], [-3.05, 8.06, 30.3], [-3.45, 4.9, 30.32], [-1.86, 5.69, 27.55], [-4.63, 7.27, 27.55], [-3.1, 8.12, 24.85], [-3.5, 5.04, 24.75], [-1.93, 5.92, 21.63], [-4.94, 7.23, 22.29], [-4.24, 10.42, 33.07], [0.9, 4.1, 33.24], [-5.42, 12.81, 30.3], [-5.82, 9.65, 30.32], [-4.23, 10.44, 27.55], [0.91, 4.11, 27.55], [2.44, 5.05, 24.81], [-5.9, 9.8, 24.95], [-4.22, 10.21, 22.14], [1.15, 4.54, 22.14], [1.3, 7.26, 33.07], [-1.47, 8.84, 33.24], [0.11, 9.64, 30.3], [-0.28, 6.48, 30.32], [1.3, 7.27, 27.55], [-1.47, 8.85, 27.55], [0.05, 9.8, 24.9], [-0.33, 6.64, 24.74], [1.45, 7.67, 22.07], [-1.41, 9.0, 22.25], [-1.07, 12.01, 33.07], [-3.84, 13.58, 33.24], [-6.21, 6.48, 30.3], [-2.65, 11.23, 30.32], [-1.07, 12.02, 27.55], [-3.84, 13.6, 27.55], [-6.3, 6.6, 24.87], [-2.74, 11.33, 24.9], [-1.4, 12.04, 22.09], [-3.89, 13.87, 22.21], [-7.4, 8.84, 33.07], [-2.26, 2.51, 33.24], [-0.68, 3.32, 30.3], [2.88, 8.07, 30.32], [-7.4, 8.85, 27.55], [-2.26, 2.53, 27.55], [-0.74, 3.57, 24.82], [2.82, 8.28, 24.9], [0.33, 1.58, 22.14], [-2.48, 2.82, 22.23]], "largest_force_eV_per_A": 0.015}, "run_times": ["structure search with the learned potential PET-MAD and D3 (122 atoms): 123 s on 16 vCPUs (AMD EPYC).", "r²SCAN+rVV10 relaxation of a slab in our DFT code, 3 runs (50 to 122 atoms): 80 to 204 s each on 16 vCPUs (AMD EPYC, Intel Xeon).", "r²SCAN+rVV10 single point of a slab in our DFT code, 3 runs (50 to 122 atoms): 51 to 343 s each on 16 vCPUs (AMD EPYC, Intel Xeon)."]}